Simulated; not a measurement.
{"formula": "CuAl5Te8", "space_group": "P-42m", "property": "refractive index and optical absorption", "method": {"name": "r²SCAN+rVV10 by independent particles, moved to HSE06's gap, without excitons, local fields, phonons or spin–orbit coupling", "program": "dft", "known_error": "In our tests on 54 crystals with direct gaps over 1.2 eV, it missed the refractive index measured below the gap by 3% on average, while Abbe numbers were about a quarter too high, and absorption near the edge was often only half the measured."}, "notes": ["If p, d or f levels of Te form a band edge, spin–orbit coupling mixes them, which can brighten a weak or forbidden transition, though not one that parity forbids, and can shrink the spread between polarisations.", "The onsets share the error of HSE06's gap. In our tests on 80 compounds of Cu or Ag, HSE06 missed the measured gap by 0.35 eV on average, and was usually too narrow.", "The remaining notes are on the crystal's structure and ground state.", "r²SCAN+rVV10 puts Cu's and Ag's filled d levels too high, so such a compound's gap is typically 0.6 to 1.1 eV too narrow, and can close."], "caution": "Some of these results are doubtful; see the notes after them.", "values": {"refractive_index_at_long_wavelengths": 2.76, "electronic_permittivity": 7.62, "refractive_index_at_589_nm": 3.1, "refractive_index_at_589_nm_by_polarisation": {"across c": 3.06, "along c": 3.19}, "birefringence_at_long_wavelengths": 0.078, "birefringence_at_589_nm": 0.138, "abbe_number": null, "onset_of_direct_absorption_at_1_per_μm_eV": 2.09, "onset_above_band_gap_eV": 0.48, "onset_of_direct_absorption_at_10_per_μm_eV": 2.91, "direct_absorption_at_589_nm_per_μm": 1.1, "efficiency_of_an_ideal_solar_cell_0.5_μm_thick_by_direct_absorption_percent": 16.8}, "structure": {"cell": {"a": 5.917, "c": 12.037}, "sites": [["Cu", "1a", 0, 0, 0], ["Al", "1b", 0.5, 0.5, 0.5], ["Al", "4m", 0, 0.5, 0.2441], ["Te", "4n", 0.2338, 0.2338, 0.3831], ["Te", "4n", 0.2593, 0.2593, 0.8839]], "relaxed_in": "r²SCAN+rVV10", "starting_structure": "a calculated one, made by putting other elements into a structure from the Materials Project or the Crystallography Open Database and relaxing it with the learned potential PET-OMat"}, "ground_state": {"method": "r²SCAN+rVV10", "program": "dft", "energy_above_hull_meV_per_atom": 8, "magnetic_order": "none"}, "notes_on_the_results": {"notes": ["Every transition is moved up by 0.46 eV, which makes the least direct gap 1.74 eV, as in HSE06. The band gap in HSE06 is 1.61 eV, and without phonons nothing is absorbed between the two.", "The transition across r²SCAN+rVV10's least direct gap, at Γ, is weak: its Kane energy 2|p|²/m is 0.02 eV, as a mean over polarisations (0.03 across c and 0.00 along c). That is summed over the 2 transitions within about 0.03 eV of the lowest. The first transition at that point whose mean Kane energy is 1 eV or more lies 0.45 eV higher.", "Direct absorption that is under 1 per μm, but can still matter in a thick piece, begins at the least direct gap of 1.74 eV.", "Some polarisation reaches 1 per μm at 2.03 eV, and at 2.13 eV all of them do, a spread of 0.10 eV. By axis, it is first reached at 2.03 eV across c and 2.13 eV along c.", "Up to 9 eV, the mean ε₂, smoothed by 0.1 eV, has a peak of 15 at 5.5 eV.", "Light of 589 nm lies above the direct gap, so the index there is the real part of a complex one, which we haven't tested and which can change fast with the wavelength. The mean index rises by 0.2234 from 656 to 486 nm, for an Abbe number of 9.4, which doesn't count, since the crystal absorbs at or near those wavelengths.", "Sunlight (AM1.5G) offers 25.1 mA/cm² above the band gap of 1.61 eV, of which a film 500 nm thick on a mirror, with no reflection at its front, absorbs 14.1 by direct transitions. With only the radiative loss of a perfect absorber with that gap, a film's efficiency would be 16.8%.", "Spin–orbit coupling, which is left out, narrows the least direct gap by 0.19 eV, and may move the onsets by as much. The absorption at 589 nm could then be much stronger.", "The remaining notes are on the crystal's structure and ground state.", "The crystal lies 8 meV per atom above another structure of this formula, one built by analogy with a form of CuIn₅Te₈, in space group C2."]}, "run_times": {"this_property": ["HSE06 single point with band energies (14 atoms, 75 k-points, bands at 3 k-points): 41 s on 16 vCPUs (AMD EPYC).", "r²SCAN+rVV10 single point with independent-particle optics (14 atoms, 75 k-points, 155 bands, k·p interpolation between the k-points): 66 s on 4 vCPUs (AMD EPYC).", "r²SCAN+rVV10 single point with independent-particle optics (14 atoms, 75 k-points, 1 k-point for the optics, 23 empty bands): 39 s on 4 vCPUs (AMD EPYC).", "Together these used 18 vCPU-minutes."]}}